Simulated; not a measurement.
{"formula": "ScAu5", "space_group": "Cmmm", "property": "relaxed structure and formation energy", "method": {"name": "r²SCAN", "program": "our DFT code", "known_error": "On alloys and other crystals with few anions or none in our tests, it missed measured formation enthalpies by 0.05 eV per atom and volumes by 1.5% on average. Its competing phases and elements may have used any of our builds. Put on one zero, their energies agreed within 0.13 meV per atom in nine of ten, but about one magnetic run in fifty ended in another state."}, "notes": ["A learned potential took the relaxation's first steps, and DFT finished it. No distortion of lower symmetry was looked for, except any that an order of spins or orbitals brings, so the crystal may be unstable against one.", "The values with spin–orbit coupling rest on a further run, with no atom moved. All the others leave it out. In our tests on six compounds, our DFT code and VASP differed by 0.01 eV per atom on average in the coupling's effect on the formation energy.", "The hull is built from a list of measured and predicted phases of these elements, in the same method. Most of those were relaxed by a learned potential and then loosely by DFT, which in a few left the potential's cell as it was.", "In our tests the cohesive energies of 22 transition metals missed by 0.4 eV per atom on average, and a compound carries its elements' errors in proportion.", "The states at the Fermi level are averaged over about 0.1 eV.", "A label such as Au1 counts that element's sites, in the structure's order.", "The formation energy is relative to hcp Sc (ferromagnetic in r²SCAN, unlike the real metal; the moments lower that metal by about 40 meV per Sc atom) and fcc Au."], "structure": {"cell": {"a": 4.257, "b": 12.351, "c": 4.08}, "sites": [["Sc", "2a", 0, 0, 0], ["Au", "2c", 0.5, 0, 0.5], ["Au", "4i", 0, 0.3374, 0], ["Au", "4j", 0, 0.1649, 0.5]], "relaxed_in": "r²SCAN", "before_relaxation": {"source": "a calculated one from the Alexandria database", "space_group": "Cmmm", "cell": {"a": 4.291, "b": 12.338, "c": 4.168}, "sites": [["Sc", "2a", 0, 0, 0], ["Au", "2c", 0.5, 0, 0.5], ["Au", "4i", 0, 0.3374, 0], ["Au", "4j", 0, 0.1648, 0.5]]}}, "values": {"formation_energy_eV_per_atom": -0.415, "energy_above_hull_meV_per_atom": 71, "cohesive_energy_eV_per_atom": 3.94, "band_gap_eV": 0.0, "states_at_fermi_level_per_eV_per_atom": 0.35, "unenhanced_sommerfeld_coefficient_mJ_per_K2_per_mol_of_atoms": 0.83, "density_g_per_cm3": 15.94, "volume_Å3_per_atom": 17.88, "magnetic_order": "none", "formation_energy_with_spin_orbit_eV_per_atom": -0.425, "band_gap_with_spin_orbit_eV": 0.0, "states_at_fermi_level_with_spin_orbit_per_eV_per_atom": 0.36, "dimensions_of_bonding": 3, "is_polar": false, "nearest_neighbours_Å": {"Au–Au": 2.86, "Sc–Au": 2.88}, "neighbours": {"Sc": "12 Au (4 at 2.88, 4 at 2.93 and 4 at 2.95 Å) [cuboctahedron]", "Au1": "8 Au (4 at 2.86 and 4 at 2.95 Å) and 4 Sc at 2.95 Å [cuboctahedron]", "Au2": "10 Au (2 at 2.86, 6 at 2.95 and 2 at 3.03 Å) and 2 Sc at 2.93 Å [cuboctahedron]", "Au3": "2 Sc at 2.88 Å and 10 Au (8 at 2.95 and 2 at 2.99 Å) [cuboctahedron]"}, "lowest_mixture_of_other_formulas": [{"formula": "ScAu4", "space_group": "I4/m", "share_of_atoms": 0.833, "formation_energy_eV_per_atom": -0.582, "structure_is_from": "the Materials Project"}, {"formula": "Au", "share_of_atoms": 0.167}], "energy_above_that_mixture_meV_per_atom": 71}, "notes_on_the_results": {"notes": ["Another structure of this formula, one from Alexandria in space group C2/m, lies 7 meV per atom below the crystal. That structure has a formation energy of −0.422 eV per atom and 17.8 Å³ per atom, and is listed with 6 atoms in its primitive cell. On its own mesh of k-points, that structure's gap is zero in r²SCAN.", "No lower state came from starting with parallel or opposed spins."]}, "run_times": {"relaxation_and_ground_state": ["The learned potential PET-MAD, first guess at the structure, which DFT may not use (6 atoms): 9 s on 4 vCPUs (AMD EPYC).", "Our DFT code, r²SCAN single point, 8 runs: from 9 s (6 atoms, 120 k-points, spin-polarised) to 31 s (6 atoms, 768 k-points) on 4 vCPUs (Intel Xeon), summing to 2.6 min.", "Our DFT code, r²SCAN single point, 2 runs (12 atoms, 144 k-points, spin-polarised, light settings): 11 to 19 s each on 16 vCPUs (Intel Xeon).", "Our DFT code, r²SCAN relaxation (6 atoms, 324 k-points, 5 steps): 26 s on 4 vCPUs (Intel Xeon).", "Our DFT code, r²SCAN relaxation (6 atoms, 768 k-points, 5 steps): 9 s on 16 vCPUs (Intel Xeon).", "Our DFT code, r²SCAN single point with band energies (6 atoms, 400 k-points, bands at 318 k-points): 10 s on 16 vCPUs (Intel Xeon).", "Our DFT code, r²SCAN single point with density of states (6 atoms, 192 k-points, 1,536-point k-mesh for the density of states): 15 s on 4 vCPUs (Intel Xeon).", "Our DFT code, r²SCAN+SOC single point with density of states (6 atoms, 192 k-points, 1,536-point k-mesh for the density of states): 17 s on 16 vCPUs (Intel Xeon).", "Together these used 31 vCPU-minutes."]}}